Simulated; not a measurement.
{"formula": "Rb2Li2PaTe4", "space_group": "C2/m", "property": "effective masses", "method": {"name": "r²SCAN+rVV10 without spin–orbit coupling or phonons, as the bare bands' conductivity masses, averaged over each edge's carriers at 300 K", "program": "The DFT code and BoltzTraP2 26.3.1"}, "notes": ["A carrier's mass is the harmonic mean over directions.", "The distance to the next band is the least at one k-point, among the states within 0.1 eV of the edge.", "The masses are averaged over magnetic domains.", "The moments are held in their order, which a real crystal may have lost at 300 K. Another order, even of nearly the same energy, can halve or double a heavy mass.", "Values are capped at 50 mₑ. A heavier mass is only rough, and the interpolation's noise can make it far too light.", "In reality an actinide's 5f bands are much changed by spin–orbit coupling and by correlation, which are left out, so the figures for any edge that is made of them are only a rough guide.", "The remaining notes are on the crystal's structure and ground state.", "Few compounds of Pa have been made, so a missing competing phase is likelier than usual.", "A partly filled 5f shell has several states in r²SCAN, and a calculation can end in one that is up to 0.1 eV per atom above the lowest, with another gap and another ranking of the magnetic orders.", "With moments on an open 5f shell, the gap in r²SCAN+rVV10 was typically one to two thirds of HSE06's in our tests, both without spin–orbit coupling, which may narrow them.", "With spin–orbit coupling a gap in r²SCAN+rVV10 is usually too narrow, so it needn't be nearer the real one than the gap without.", "r²SCAN+rVV10 can choose the wrong magnetic order, or give one to a crystal that really has none."], "caution": "Some of these results are doubtful; see the notes after them.", "structure": {"cell": {"a": 16.629, "b": 4.58, "c": 8.457, "beta": 109.86}, "sites": [["Rb", "4i", 0.1374, 0, 0.565], ["Li", "4i", 0.3184, 0, 0.0121], ["Pa", "2a", 0, 0, 0], ["Te", "4i", 0.1959, 0, 0.1765], ["Te", "4i", 0.4846, 0, 0.2386]], "relaxed_in": "r²SCAN+rVV10", "starting_structure": "a calculated one from the Alexandria database"}, "values": {"electron_mass_mₑ": 7.4, "electron_masses_by_direction_mₑ": {"along b": 2.7, "at 4° from c": 27, "at 4° from the normal to the bc plane": "over 50"}, "electron_density_of_states_mass_mₑ": 11, "effective_density_of_conduction_states_at_300_K_per_cm3": 8.6e+20, "distance_to_the_next_conduction_band_of_its_spin_eV": 0.06, "hole_mass_mₑ": "over 50", "hole_masses_by_direction_mₑ": {"along b": "over 50", "at 7° from a": "over 50", "at 7° from the normal to the ab plane": "over 50"}, "hole_density_of_states_mass_mₑ": 22, "effective_density_of_valence_states_at_300_K_per_cm3": 2.6e+21, "distance_to_the_next_valence_band_of_its_spin_eV": 0.97}, "ground_state": {"method": "r²SCAN+rVV10", "program": "dft", "energy_above_hull_meV_per_atom": 0, "magnetic_order": "antiferromagnetic"}, "notes_on_the_results": {"notes": ["Electrons: 2.74 mₑ along b, 27.0 at 4° from c and 210 at 4° from the normal to the bc plane, with a harmonic mean of 7.36. Their density-of-states mass, with all bands and valleys, is 10.5 mₑ. At the edge's own wavevector, the next band of its spin lies 0.25 eV higher. Among the states within 0.1 eV of the edge, that vertical distance falls to about 0.06 eV.", "Holes: 330 mₑ along b, 1200 at 7° from a and 5000 at 7° from the normal to the ab plane, with a harmonic mean of 750. Their density-of-states mass, with all bands and valleys, is 22.3 mₑ. At the edge's own wavevector, the next band of its spin lies 1.15 eV lower. Among the states within 0.1 eV of the edge, that vertical distance falls to about 0.97 eV.", "The gap of these bands, 0.87 eV, is well under HSE06's, 2.17, so their edges may be other states than the real ones, or have other shapes.", "The magnetic cell is twice as large as the crystal's primitive cell. That folds the bands, so the next band can be the same one, brought from another wavevector.", "The remaining notes are on the crystal's structure and ground state.", "The ground state's moments on protactinium are the spins alone, without the orbital moments that spin–orbit coupling brings. The real moments on protactinium, and their order, may be quite different, or they may vanish."], "on_the_method": {"known_error": "We have no test on magnets or on bands as narrow as its electrons' and holes', whose masses depend strongly on the functional, and whose real carriers often hop as small polarons."}}, "run_times": {"this_property": ["r²SCAN+rVV10 single point with band energies, 5 runs (18 atoms, 64 k-points, spin-polarised): from 88 s (bands at 61 k-points) to 5.8 min (bands at 320 k-points) on 16 vCPUs (Intel Xeon), summing to 17 min.", "BoltzTraP2, band interpolation and Boltzmann transport (18 atoms, 10 bands, 329 irreducible k-points): 4 s on 4 vCPUs (Intel Xeon).", "Together these used 4.5 vCPU-hours."]}}